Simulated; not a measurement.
{"formula": "ScAl2CON", "space_group": "R-3m", "property": "dielectric response", "method": {"name": "r²SCAN perturbation theory, at 0 K", "program": "dft"}, "notes": ["In our tests on crystals that have gaps under 1.5 eV and no Pb or Bi, the electronic permittivity was up to 40% off.", "The indices and the reflectance, at normal incidence, hold well below the gap and above the vibrations, and the polarisability is by Clausius and Mossotti's relation. A single permittivity is a mean over directions, and the single index and the reflectance follow from the mean electronic permittivity. The principal indices are listed lowest first, and the birefringence is their spread.", "Tensors have x along a and y in the plane of a and b, and a Born tensor is that of the atom at its site's listed position, with a row for each direction of the field. An element's sites are numbered in the structure's order.", "The listed frequencies are harmonic, at Γ and transverse, with each degenerate set given once. Stability away from Γ wasn't calculated."], "caution": "Some of these results are doubtful; see the notes after them.", "values": {"static_permittivity": 19.0, "electronic_permittivity": 6.7, "ionic_permittivity": 12.3, "refractive_index": 2.59, "principal_refractive_indices": [2.445, 2.659, 2.659], "birefringence": 0.214, "reflectance_below_the_gap": 0.196, "electronic_polarisability_Å3_per_formula_unit": 10.4, "static_permittivity_tensor": [[17.4, 0, 0], [0, 17.4, 0], [0, 0, 22.1]], "electronic_permittivity_tensor": [[7.07, 0, 0], [0, 7.07, 0], [0, 0, 5.98]], "born_charges_e": [{"site": "Sc1", "mean": 4.38, "tensor": [[4.16, 0, 0], [0, 4.16, 0], [0, 0, 4.83]]}, {"site": "Sc2", "mean": 3.4, "tensor": [[4.13, 0, 0], [0, 4.13, 0], [0, 0, 1.95]]}, {"site": "Al1", "mean": 2.17, "tensor": [[2.32, 0, 0], [0, 2.32, 0], [0, 0, 1.85]]}, {"site": "Al2", "mean": 3.0, "tensor": [[2.57, 0, 0], [0, 2.57, 0], [0, 0, 3.88]]}, {"site": "C", "mean": -3.48, "tensor": [[-4.08, 0, 0], [0, -4.08, 0], [0, 0, -2.27]]}, {"site": "O", "mean": -2.84, "tensor": [[-2.42, 0, 0], [0, -2.42, 0], [0, 0, -3.68]]}, {"site": "N", "mean": -2.74, "tensor": [[-2.53, 0, 0], [0, -2.53, 0], [0, 0, -3.17]]}], "infrared_active_frequencies_cm-1": [116, 160, 193, 258, 351, 362, 436, 528, 633, 670, 671, 734], "permittivity_that_each_adds": [0.02, 2.04, 1.22, 0.92, 0.75, 2.08, 1.61, 0.92, 1.78, 0.89, 0.05, 0.0], "other_optical_frequencies_cm-1": [146, 234, 249, 397, 428, 654, 661, 671, 724, 772], "highest_polar_longitudinal_frequency_cm-1": 833}, "structure": {"cell": {"a": 3.226, "c": 44.404}, "sites": [["Sc", "3a", 0, 0, 0], ["Sc", "3b", 0, 0, 0.5], ["Al", "6c", 0, 0, 0.1172], ["Al", "6c", 0, 0, 0.2686], ["C", "6c", 0, 0, 0.1996], ["O", "6c", 0, 0, 0.3104], ["N", "6c", 0, 0, 0.0734]], "relaxed_in": "r²SCAN", "starting_structure": "a calculated one from the Materials Cloud three-dimensional crystals database, as copied in the data set Massive Atomic Diversity"}, "ground_state": {"method": "r²SCAN", "program": "dft", "energy_above_hull_meV_per_atom": 24, "magnetic_order": "none"}, "notes_on_the_results": {"notes": ["The k-mesh may be coarse for the vibrations. It wasn't refined further, since a small error in their forces would change the static permittivity by under 4%.", "The least direct gap is only 0.92 eV in r²SCAN, whose gaps are usually too narrow, so the electronic permittivity and the figures that follow from it may be too large. In our tests r²SCAN's ε∞ was 7% above measurement in GaAs, but 29% in Cu₂O, whose band edge has d states.", "Of the 12.3 that the ions add to the mean permittivity, 2.08 comes from the vibration at 362 cm⁻¹ (kinetic energy 72% O and 24% Sc), 2.04 from that at 160 cm⁻¹ (56% Sc, 21% Al and 15% C) and 1.78 from that at 633 cm⁻¹ (72% C and 28% Al). The polar vibrations' mean frequency, weighted by what each adds and taken over inverse squares, is 271 cm⁻¹.", "The lowest optical vibration's kinetic energy is 66% Sc, 15% O and 13% Al, and the highest one's 38% N, 32% Al and 25% O.", "The structure's symmetry forbids piezoelectricity.", "The remaining notes are on the crystal's structure and ground state.", "In r²SCAN, a gap as narrow as this crystal's is often half the real one, or less."], "on_the_method": {"known_error": "In our tests against measurements, in r²SCAN, electronic permittivities over 5, in transition metals' compounds, were typically 16% too high (12 crystals), and static ones under 20 in those compounds were 13% off (10, mostly measured at room temperature)."}}, "run_times": {"this_property": ["r²SCAN DFPT Γ-point phonons, permittivity and Born charges with their ground state (12 atoms, 200 k-points, 675-point k-mesh for the density and further k-points of its own for the field's response): 36 s on 16 vCPUs (AMD EPYC)."]}}